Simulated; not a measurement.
{"reaction": "Fe(tfac)2 → Fe(tfac) + tfac", "what": "Loss of tfac from bis(trifluoroacetylacetonato)iron as a radical, in the gas", "ligands": {"tfac": "trifluoroacetylacetonato"}, "about": "Each species is calculated as one uncharged molecule in vacuum, in its lowest form found, whatever its form in a real solid, liquid or vapour. Molecules are chosen to fill series, and some have never been made.", "series": ["Loss of tfac from M(tfac)2 as a radical, in the gas", "Loss of X from FeX2 as a radical, in the gas"], "method": {"program": "The DFT code, in Gaussian basis sets, with all electrons and scalar relativity (X2C).", "structures": "Shapes, conformers and spins were searched with the learned potential OrbMol-v2. The lowest few of each spin were then relaxed in PBE0-D3(BJ), which also gave the harmonic vibrations. That used x2c-TZVPPall on C and H, and the energies' basis on other atoms.", "energies": "Single points on those structures, each with a search for lower electronic states, in x2c-TZVPPall (quadruple zeta from K on) with added diffuse functions, and with no counterpoise correction. Open shells are unrestricted, and so is a singlet where that lowers it. Each species has the spin that is lowest in ωB97M-V, which is the main method. ωB97M(2) is a double hybrid. Its second-order term can fail badly for a partly filled d shell, above all in the first row.", "thermal_terms": "An ideal gas at 1 bar, of rigid rotors with PBE0-D3(BJ)'s unscaled harmonic vibrations. The entropy of modes under about 100 cm⁻¹ is damped by Grimme's formula. Only one conformer counts, so entropies and free energies of floppy molecules are rough. All the methods share these terms, and the spin–orbit shift.", "charges_and_bond_orders": "Intrinsic charges and spin populations come from the DFT code's own form of intrinsic atomic orbitals, and bond orders are Wiberg–Mayer indices in similar orbitals.", "spin_orbit_coupling": "Only degenerate radicals' first-order lowering is counted, from their PBE0 orbitals, or for a free atom from the DFT code's built-in PBE atom."}, "check_against_measurements": "This reaction counts as unchecked, as the check had too few cases like it. On 30 measured transition metals' bond enthalpies (nearly all to F, Cl or methyl, and none of them to Zr or Hf), ωB97M-V is off by a mean of 18 kJ/mol (4.8%), and passes the marks that were set beforehand.", "check_of_the_search": "Of 139 random reactions that were searched again, with 2.5 times the effort and other random starts, 0 of 263 species and 2 of 32 saddles came out over 4 kJ/mol lower. The largest fall in a barrier was 41 kJ/mol (13%). The reaction enthalpies moved by a mean of 0.1 kJ/mol (0.04%). That leaves out 1 whose repeat hadn't ended.", "doubts": ["Some of these results are doubtful; see the notes after them."], "products_less_reactants": {"enthalpy_at_298_K_kJ_per_mol": {"ωB97M-V": 482.3, "PBE0-D3(BJ)": 500.1, "r²SCAN-D4": 507.6, "ωB97M(2)": 487.8}, "agreement": "The 4 values agree on its sign. They span 25 kJ/mol, or 5% of ωB97M-V's.", "its_parts_kJ_per_mol": {"ωB97M-V electronic energy": 492.8, "spin–orbit shift": 0.0, "PBE0-D3(BJ) zero-point energy": -11.2, "heating to 298 K": 0.7}, "PBE0-D3(BJ)_entropy_at_298_K_J_per_mol_K": 210, "ωB97M-V_Gibbs_energy_at_1_bar_kJ_per_mol": {"298 K": 420, "500 K": 375, "700 K": 331}, "D3(BJ)_dispersion's_part_of_PBE0's_value_kJ_per_mol": 11.1}, "the_broken_bond_in_PBE0-D3(BJ)": {"ligand": "tfac", "binds": "by 2 of its 2 possible donor atoms", "distances_Å": {"Fe–O": [1.951, 1.953]}, "sum_of_those_bonds'_orders": 0.63, "ligand's_intrinsic_charge_e": -0.71, "ligand's_Bader_charge_e": -0.76, "electronic_energy_to_part_the_unrelaxed_fragments_kJ_per_mol": 573, "their_relaxation_afterwards_kJ_per_mol": {"the rest": -11, "the ligand": -52}}, "ceilings_on_the_rate": {"method": "A rough ceiling, as no path was searched: the equilibrium constant, times the rate at which the two products would rejoin if every collision of hard spheres 5 Å across did so, and at most kT/h. A barrier to rejoining, a change of spin or the need to line up makes the real rate lower, perhaps by powers of ten. It's the forward rate alone, in the high-pressure limit, so a small molecule at a reactor's pressure can be far slower, and a surface far faster. The rates aren't checked against measurements, and an error of 10 kJ/mol changes one 8-fold at 300 °C. The methods share their entropies, whose error can be tenfold too, and isn't in the spread.", "200 °C": {"log10_of_the_rate_per_s": {"ωB97M-V": -32.5, "PBE0-D3(BJ)": -34.4, "r²SCAN-D4": -35.3, "ωB97M(2)": -33.1}, "spread_across_methods_in_powers_of_ten": 2.8, "in_ωB97M-V": {"set_by": "the products' parting", "ΔH_kJ_per_mol": 481, "log10_of_the_prefactor_of_exp(−ΔH/RT)_per_s": 20.6}}, "300 °C": {"log10_of_the_rate_per_s": {"ωB97M-V": -23.2, "PBE0-D3(BJ)": -24.8, "r²SCAN-D4": -25.5, "ωB97M(2)": -23.7}, "spread_across_methods_in_powers_of_ten": 2.3, "in_ωB97M-V": {"set_by": "the products' parting", "ΔH_kJ_per_mol": 480, "log10_of_the_prefactor_of_exp(−ΔH/RT)_per_s": 20.6}}, "400 °C": {"log10_of_the_rate_per_s": {"ωB97M-V": -16.6, "PBE0-D3(BJ)": -18.0, "r²SCAN-D4": -18.6, "ωB97M(2)": -17.0}, "spread_across_methods_in_powers_of_ten": 2.0, "in_ωB97M-V": {"set_by": "the products' parting", "ΔH_kJ_per_mol": 478, "log10_of_the_prefactor_of_exp(−ΔH/RT)_per_s": 20.5}}}, "species": [{"species": "Fe(tfac)2", "name": "bis(trifluoroacetylacetonato)iron", "formula": "C10H8F6FeO4", "spin": "quintet", "⟨S²⟩_in_ωB97M-V": 6.02, "spins_tried": ["singlet", "triplet", "quintet"], "electronic_energies_of_other_low_spins_over_this_one_kJ_per_mol": {"triplet": {"ωB97M-V": 55.8, "PBE0-D3(BJ)": 73.3, "r²SCAN-D4": 44.4, "ωB97M(2)": 34.3}}, "starts_relaxed": {"by the learned potential": 46, "by DFT, until clearly higher": 10}, "in_PBE0-D3(BJ)": {"bonds_to_the_centre": [{"ligand": "tfac", "count": 2, "binds": "by 2 of its 2 possible donor atoms", "distances_Å": {"Fe–O": [1.951, 1.953]}, "sum_of_those_bonds'_orders": 0.63, "ligand's_intrinsic_charge_e": -0.71}], "angles_degrees": {"O–Fe–O": [91, 118, 120, 121]}, "centre's_charge_e": {"intrinsic": 1.41, "Bader": 1.53}, "centre's_intrinsic_spin_population": 3.75, "dipole_moment_D": 4.12, "highest_filled_level_eV": -6.36, "orbital_gap_eV": 4.17, "zero_point_energy_kJ_per_mol": 473.1, "entropy_at_298_K_J_per_mol_K": 661, "strongest_harmonic_infrared_bands_[cm⁻¹,km/mol]": [[1194, 461], [1220, 380], [1341, 717], [1581, 424], [1654, 764]], "atoms_Å": "Fe 0.000 0.000 0.000; F -1.216 4.439 -0.430; C -0.825 4.081 0.794; F -0.130 5.097 1.311; F -1.918 3.916 1.542; C -0.021 2.777 0.737; O -0.671 1.819 0.236; C 1.276 2.767 1.216; C 2.089 1.618 1.215; C 3.484 1.699 1.746; O 1.717 0.490 0.785; H 1.685 3.684 1.610; H 3.604 0.969 2.549; H 3.732 2.691 2.116; H 4.182 1.421 0.954; F -0.983 -3.503 -3.806; C -0.390 -2.343 -3.511; F -0.907 -1.408 -4.309; F 0.906 -2.464 -3.807; C -0.561 -1.944 -2.041; O -0.011 -0.843 -1.762; C -1.265 -2.782 -1.195; C -1.467 -2.505 0.170; C -2.248 -3.464 1.010; O -1.027 -1.476 0.756; H -1.678 -3.691 -1.601; H -2.580 -4.334 0.449; H -1.632 -3.785 1.853; H -3.115 -2.947 1.426"}}, {"species": "Fe(tfac)", "name": "(trifluoroacetylacetonato)iron", "formula": "C5H4F3FeO2", "spin": "quartet", "⟨S²⟩_in_ωB97M-V": 3.998, "spins_tried": ["doublet", "quartet", "sextet"], "electronic_energies_of_other_low_spins_over_this_one_kJ_per_mol": {"sextet": {"ωB97M-V": 6.8, "PBE0-D3(BJ)": -22.8, "r²SCAN-D4": -14.1, "ωB97M(2)": -3.8}}, "starts_relaxed": {"by the learned potential": 58, "by DFT, until clearly higher": 6}, "in_PBE0-D3(BJ)": {"bonds_to_the_centre": [{"ligand": "tfac", "count": 1, "binds": "by 2 of its 2 possible donor atoms", "distances_Å": {"Fe–O": [1.933, 1.937]}, "sum_of_those_bonds'_orders": 0.63, "ligand's_intrinsic_charge_e": -0.69}], "angles_degrees": {"O–Fe–O": [105]}, "centre's_charge_e": {"intrinsic": 0.69, "Bader": 0.75}, "centre's_intrinsic_spin_population": 2.9, "dipole_moment_D": 3.03, "highest_filled_level_eV": -4.66, "orbital_gap_eV": 2.22, "zero_point_energy_kJ_per_mol": 235.2, "entropy_at_298_K_J_per_mol_K": 454, "strongest_harmonic_infrared_bands_[cm⁻¹,km/mol]": [[1195, 241], [1323, 465], [1490, 318], [1570, 202], [1654, 570]], "atoms_Å": "Fe 0.000 0.000 0.000; F 0.668 -4.335 -2.620; C 0.606 -3.852 -1.377; F 1.755 -4.151 -0.770; F -0.374 -4.497 -0.742; C 0.360 -2.335 -1.321; O 0.307 -1.908 -0.133; C 0.233 -1.654 -2.526; C 0.006 -0.272 -2.730; C -0.094 0.226 -4.138; O -0.123 0.608 -1.831; H 0.318 -2.255 -3.418; H -1.062 0.712 -4.272; H 0.023 -0.564 -4.875; H 0.670 0.990 -4.296"}}, {"species": "tfac", "name": "the neutral radical of the trifluoroacetylacetonato ligand", "formula": "C5H4F3O2", "smiles": "CC(=O)C=C([O])C(F)(F)F", "spin": "doublet", "⟨S²⟩_in_ωB97M-V": 0.773}], "notes_on_the_results": {"doubts": ["The methods disagree on the spin of Fe(tfac): the sextet is lower in PBE0-D3(BJ) and r²SCAN-D4 and ωB97M(2). Every value is for the quartet."]}, "run_times": ["search over shapes, conformers and spins, with the learned potential OrbMol-v2, 3 runs (14 to 29 atoms): 53 to 399 s each on 4 vCPUs (AMD EPYC, Intel Xeon).", "PBE0-D3(BJ) relaxations and vibrations, in the DFT code (29 atoms): 9,698 s on 16 vCPUs (AMD EPYC).", "single points in four functionals, with PBE0's charges and bond orders, in the DFT code, 2 runs (29 atoms): 703 to 1,382 s each on 16 vCPUs (AMD EPYC).", "PBE0-D3(BJ) relaxations and vibrations, in the DFT code, 2 runs (14 to 15 atoms): 89 to 3,622 s each on 8 vCPUs (AMD EPYC).", "single points in four functionals, with PBE0's charges and bond orders, in the DFT code, 3 runs (14 to 15 atoms): 87 to 1,122 s each on 8 vCPUs (AMD EPYC).", "PBE0-D3(BJ) single points of the two unrelaxed fragments, in the DFT code (15 atoms): 95 s on 8 vCPUs (AMD EPYC)."]}